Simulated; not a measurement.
{"formula": "FeNi3Ge", "space_group": "C2/c", "property": "band gap", "method": {"name": "HSE06, without phonons or spin–orbit coupling", "program": "dft", "known_error": "In our tests HSE06 closed several narrow gaps, of up to 0.3 eV, and an optical one of 0.75 eV. A zero can also be false where the real crystal has a lower symmetry."}, "notes": ["The remaining notes are on the crystal's structure and ground state.", "r²SCAN puts the magnetic metals Cr, Fe and Co too low in energy beside many of their compounds, so one that has been made can seem unstable, most of all where that element is among its competing phases.", "r²SCAN can give a metal moments that are too large, or that the real one lacks, and can choose the wrong order."], "structure": {"cell": {"a": 4.251, "b": 12.976, "c": 4.246, "beta": 103.82}, "sites": [["Fe", "4e", 0, 0.1446, 0.25], ["Ni", "4e", 0, 0.5535, 0.25], ["Ni", "4e", 0, 0.7502, 0.25], ["Ni", "4e", 0, 0.9484, 0.25], ["Ge", "4e", 0, 0.3572, 0.25]], "relaxed_in": "r²SCAN", "starting_structure": "a calculated one from the Alexandria database"}, "values": {"band_gap_eV": 0.0}, "ground_state": {"method": "r²SCAN", "program": "dft", "energy_above_hull_meV_per_atom": 41, "band_gap_eV": 0.0, "magnetic_order": "ferromagnetic"}, "notes_on_the_results": {"notes": ["Neither spin has a gap at the Fermi level in HSE06."]}, "run_times": {"this_property": ["HSE06 single point with band energies (10 atoms, 135 k-points, bands at 14 k-points, spin-polarised): 78 s on 16 vCPUs (AMD EPYC).", "HSE06 single point (10 atoms, 135 k-points, spin-polarised): 50 s on 16 vCPUs (AMD EPYC).", "Together these used 34 vCPU-minutes."]}}